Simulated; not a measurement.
{"formula": "La2O2(SO4)", "space_group": "C2/c", "property": "relaxed structure and ground state", "method": {"name": "revPBE+D3", "program": "dft", "in_general": "The crystal is relaxed with density functional theory in a plane-wave PAW code, using revPBE+D3, with spin. That is revPBE, a GGA functional, with the D3(BJ) correction for dispersion forces. DFT starts from a learned potential's guess (PET-MAD or PET-OMat) where that lies near the starting structure, and from the starting structure too where the guess goes far. A few collinear magnetic orders are tried wherever a moment survives, and the relaxation keeps the starting symmetry unless such an order lowers it. All this is at 0 K, for perfectly ordered crystals, without zero-point energy, spin–orbit coupling or a Hubbard U."}, "structure": {"cell": {"a": 14.378, "b": 4.294, "c": 8.401, "beta": 107.14}, "sites": [["La", "8f", 0.1676, 0.0057, 0.0837], ["S", "4e", 0, 0.4425, 0.25], ["O", "8f", 0.0009, 0.2376, 0.3954], ["O", "8f", 0.0899, 0.3641, 0.7938], ["O", "8f", 0.2471, 0.4861, 0.6236]], "relaxed_in": "revPBE+D3", "starting_structure": "a calculated one from the Materials Project", "before_relaxation": {"space_group": "C2/c", "cell": {"a": 14.371, "b": 4.28, "c": 8.373, "beta": 107.07}, "sites": [["La", "8f", 0.1673, 0.0059, 0.0836], ["S", "4e", 0, 0.442, 0.25], ["O", "8f", 0.0009, 0.2387, 0.3939], ["O", "8f", 0.0887, 0.3661, 0.7932], ["O", "8f", 0.2473, 0.4868, 0.6236]]}}, "values": {"volume_Å3_per_atom": 13.77, "density_g_per_cm3": 5.44, "formation_energy_eV_per_atom": -2.723, "band_gap_eV": 4.78, "least_direct_gap_eV": 4.95, "magnetic_order": "none"}, "notes_on_the_results": {"notes": ["Relaxed La₂O₂(SO₄): space group C2/c, 18 atoms in the primitive cell, 13.77 Å³ per atom, 5.44 g/cm³", "Neighbours: La has 8 O at 2.38 to 2.84 Å [1 more O at 3.38 Å]. S has 4 O (2 at 1.49 and 2 at 1.50 Å). O1 has 1 S at 1.50 Å and 2 La at 2.66 and 2.67 Å. O2 has 1 S at 1.49 Å and 2 La at 2.82 and 2.84 Å. O3 has 4 La at 2.38 to 2.44 Å. The shortest La–La distance is 3.74 Å.", "Formation energy: −2.723 eV per atom, from double hcp La (space group P6_3/mmc), orthorhombic S₈ (space group Fddd) and O₂ molecules.", "Magnetism: no moments survive from a start with parallel spins.", "Band gap (revPBE+D3): 4.78 eV, indirect, from a point near k = (0.61, 0.29, −0.39) to Γ. The least direct gap is 4.95 eV, at a point near k = (0.49, 0.32, −0.24). Here k is in the reciprocal axes of the conventional cell."]}, "run_times": {"this_calculation": ["revPBE+D3 single point, 2 runs (18 atoms): 34 s (36 k-points, spin-polarised) and 44 s (144 k-points) on 4 vCPUs (Intel Xeon).", "revPBE+D3 relaxation (18 atoms, 36 k-points, 6 steps): 26 s on 4 vCPUs (Intel Xeon).", "revPBE+D3 single point with band energies (18 atoms, 36 k-points, bands at 99 k-points): 26 s on 16 vCPUs (AMD EPYC).", "revPBE+D3 single point with band energies, 2 runs (18 atoms, 36 k-points): 23 s (bands at 35 k-points) and 33 s (bands at 15 k-points) on 4 vCPUs (Intel Xeon).", "s-dftd3, D3 dispersion energies at several volumes (18 atoms): 1 s on 4 vCPUs (AMD EPYC).", "Together these used 18 vCPU-minutes."]}}